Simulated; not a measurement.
{"formula": "Sr3As4", "space_group": "Fdd2", "property": "point defect", "of": {"defect": "S on As's site", "site": ["As", "16b", 0.0859, 0.3299, 0.4811]}, "method": {"name": "HSE06 supercell at one k-point, with the atoms held where r²SCAN+rVV10 left them after a search in PBEsol, and corrected for its size", "program": "VASP 6.6.1, with our DFT code for the band gap and the permittivities, and pydefect 0.10.1 for the correction", "known_error": "Twenty donors' levels were 0.13 eV from measured ones on average, but the eight deeper than 0.1 eV were 0.3 off and the worst 1.2."}, "notes": ["Charges from +1 to −1 were calculated, in a supercell of 56 atoms whose images lie 12.0 Å apart. There, at one mean-value k-point, away from Γ, VASP relaxed eleven defect structures with PBEsol, and then, with r²SCAN+rVV10, the best at each charge that the defect held. A relaxation stops, often at its first step in the second functional, once it is predicted to gain under 4 meV more in the first or 8 meV in the second, and that gain is counted. One that runs out of steps may have up to 50 meV left. The size correction (after Kumagai and Oba) uses a static permittivity of 13.5 to 18.7 by axis. Of two sites it is on the one that is lowest at a charge of +1, by 0.72 eV in PBEsol. Its other charges were started only there, and on another site its levels may differ.", "Only the nearest neighbours are listed, so longer bonds may be left out."], "caution": "Some of these results are doubtful; see the notes after them.", "structure": {"cell": {"a": 14.845, "b": 17.854, "c": 5.975}, "sites": [["Sr", "8a", 0, 0, 0], ["Sr", "16b", 0.002, 0.1672, 0.4745], ["As", "16b", 0.0859, 0.3299, 0.4811], ["As", "16b", 0.0859, 0.4978, 0.001]], "relaxed_in": "r²SCAN+rVV10", "starting_structure": "a measured one from the Crystallography Open Database"}, "values": {"host_band_gap_eV": 1.14, "stable_charges": null, "transition_levels": [{"charges": "+1/-1", "above_valence_band_eV": null, "below_conduction_band_eV": null}]}, "ground_state": {"method": "r²SCAN+rVV10", "program": "our DFT code", "energy_above_hull_meV_per_atom": 0, "magnetic_order": "none"}, "notes_on_the_results": {"notes": ["VASP then ran HSE06 on two of the defect's structures and on the perfect cell, with the atoms held. Those are the states that were stable in r²SCAN or might become so, and the hybrid hasn't tested any other charge. The valence-band top is the perfect cell's highest level, moved by r²SCAN's step from its k-point to the true top, and the gap of 1.1 eV is HSE06's by our DFT code.", "As the Fermi level rises through the gap, the defect's charge seems to go from +1 to −1. (+1/−1) isn't settled: at a charge of 0, its hole might trap itself in so polar a crystal, and no distortion that would trap it was calculated. Whatever that state's energy, the charges +1 and −1 cross 0.57 eV above the valence-band top and 0.57 eV below the conduction-band bottom, so the acceptor level is at least that deep. The charge of +1 may not be stable at all, since the state at a charge of 0 may lie lower.", "Counting from the valence-band top, the study from r²SCAN+rVV10's energies, in the same gap, has (+1/−1) unsettled at 0.52 eV.", "At a charge of +1, it has 1 As at 2.46 Å, where As had 1 As at 2.47 Å. At a charge of −1, it has 6 Sr at 2.94 to 3.25 Å and 1 As at 3.45 Å, where As had 1 As at 2.47 Å and 4 Sr at 3.14 to 3.22 Å, and lies 0.4 Å off the site.", "Not every starting structure settled in the search for a distortion that traps an electron at a charge of +1, so a lower state at a charge of 0 may have been missed.", "The remaining notes are on the crystal's structure and ground state.", "At its size, the gap in r²SCAN+rVV10 is typically 20 to 40% too narrow, by our tests, and can be under half the real one."]}, "run_times": {"this_property": ["Our DFT code, r²SCAN single point, 2 runs (14 atoms): 14 s (24 k-points) and 41 s (160 k-points) on 4 vCPUs (AMD EPYC).", "Our DFT code, r²SCAN single point with band energies (14 atoms, 81 k-points, bands at 89 k-points): 86 s on 16 vCPUs (Intel Xeon).", "Our DFT code, r²SCAN single point with band energies, 2 runs (14 atoms): 36 s (75 k-points, bands at 4 k-points) and 38 s (81 k-points, bands at 18 k-points) on 4 vCPUs (AMD EPYC).", "Our DFT code, HSE06 single point with band energies (14 atoms, 45 k-points, bands at 3 k-points): 6.7 min on 16 vCPUs (Intel Xeon).", "Our DFT code, r²SCAN DFPT Γ-point phonons, permittivity and Born charges with their ground state (14 atoms, 81 k-points, further k-points of its own for the field's response): 3.0 min on 16 vCPUs (AMD EPYC).", "pydefect, finite-size charge corrections, 12 runs: 2 to 3 s each on 4 vCPUs, summing to 26 s.", "Its runs, timed or not, include those on the perfect crystal, and the semilocal search for the defect's structures."]}}